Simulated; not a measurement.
{"formula": "IrSiS", "space_group": "P2_1/c", "property": "self-trapping of a carrier as a small polaron", "of": {"carrier": "electron"}, "method": {"name": "r²SCAN supercell at one k-point, searched from several distortions in PBEsol, with the carrier's self-interaction avoided by taking its energy from an orbital of the distorted, neutral cell and its forces from a run with a twentieth of it", "program": "VASP 6.6.1, with our DFT code for the permittivities", "known_error": "In 34 cases in oxides and halides, of which only three were free holes, it agreed with measurement on whether a carrier traps itself."}, "notes": ["A starting distortion around a single atom was calculated for Ir and Si, and for no other element.", "The values leave out spin–orbit coupling.", "The remaining notes are on the crystal's structure and ground state.", "The gap in r²SCAN is typically 20 to 30% too narrow, by our tests."], "values": {"trapping_energy_eV": 0.0}, "structure": {"cell": {"a": 5.861, "b": 5.896, "c": 5.954, "beta": 111.6}, "sites": [["Ir", "4e", 0.2283, 0.005, 0.2079], ["Si", "4e", 0.1606, 0.1304, 0.8164], ["S", "4e", 0.3392, 0.6126, 0.1355]], "relaxed_in": "r²SCAN", "starting_structure": "a guess, made by putting other elements into another crystal's structure, and relaxing or resizing it with learned potentials"}, "ground_state": {"method": "r²SCAN", "program": "our DFT code", "energy_above_hull_meV_per_atom": 0, "magnetic_order": "none"}, "notes_on_the_results": {"notes": ["The supercell has 72 atoms, and its images lie 11.2 Å apart. In that cell, at one mean-value k-point, away from Γ, VASP relaxed three starting distortions with PBEsol, in which none bound the electron, and then the likeliest of them with r²SCAN. In r²SCAN, at that k-point, the undistorted cell's lowest empty orbital is 72% on Ir, 17% on S and 11% on Si, counting only what lies within spheres about the atoms, which would miss much of it if it is s-like.", "No self-trapped electron was found. From the likeliest starting structure it spread too far to count as localised in both functionals, even when the forces that it exerts on the atoms were artificially increased. So the trapping energy is given as 0. A large polaron, wider than the cell, isn't ruled out."]}, "run_times": {"this_property": ["Our DFT code, r²SCAN single point (12 atoms, 48 k-points): 5 s on 4 vCPUs (AMD EPYC).", "Our DFT code, r²SCAN DFPT Γ-point phonons, permittivity and Born charges with their ground state (12 atoms, 128 k-points, further k-points of its own for the field's response): 1.7 min on 16 vCPUs (AMD EPYC).", "pydefect, finite-size charge corrections: 2 s on 4 vCPUs (AMD EPYC)."]}}